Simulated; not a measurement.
{"formula": "Cu6AgZn12", "space_group": "R-3", "property": "relaxed structure and formation energy", "method": {"name": "r²SCAN", "program": "dft", "known_error": "On alloys and other crystals with few anions or none in our tests, it missed measured formation enthalpies by 0.05 eV per atom and volumes by 1.5% on average. Its competing phases and elements may have used any of our builds. Put on one zero, their energies agreed within 0.13 meV per atom in nine of ten, but about one magnetic run in fifty ended in another state."}, "notes": ["A learned potential took the relaxation's first steps, and DFT finished it. No distortion of lower symmetry was looked for, except any that an order of spins or orbitals brings, so the crystal may be unstable against one.", "The hull is built from a list of measured and predicted phases of these elements, in the same method. Most of those were relaxed by a learned potential and then loosely by DFT, which in a few left the potential's cell as it was.", "In our tests the cohesive energies of 22 transition metals missed by 0.4 eV per atom on average, and a compound carries its elements' errors in proportion.", "The states at the Fermi level are averaged over about 0.1 eV.", "A label such as Zn1 counts that element's sites, in the structure's order.", "The formation energy is relative to fcc Cu, fcc Ag and hcp Zn.", "Our list of phases has no other structure of this formula, so none was compared."], "structure": {"cell": {"a": 11.55, "c": 6.48}, "sites": [["Cu", "18f", 0.0332, 0.2771, 0.3262], ["Ag", "3a", 0, 0, 0], ["Zn", "18f", 0.0134, 0.1438, 0.6602], ["Zn", "18f", 0.0633, 0.5604, 0.6722]], "relaxed_in": "r²SCAN", "before_relaxation": {"source": "a calculated one from the Alexandria database", "space_group": "R-3", "cell": {"a": 11.739, "c": 6.588}, "sites": [["Cu", "18f", 0.0333, 0.2773, 0.3256], ["Ag", "3a", 0, 0, 0], ["Zn", "18f", 0.0129, 0.1436, 0.6601], ["Zn", "18f", 0.0633, 0.5605, 0.6727]]}}, "values": {"formation_energy_eV_per_atom": -0.061, "energy_above_hull_meV_per_atom": 52, "cohesive_energy_eV_per_atom": 2.37, "band_gap_eV": 0.0, "states_at_fermi_level_per_eV_per_atom": 0.23, "unenhanced_sommerfeld_coefficient_mJ_per_K2_per_mol_of_atoms": 0.54, "density_g_per_cm3": 8.48, "volume_Å3_per_atom": 13.13, "magnetic_order": "none", "dimensions_of_bonding": 3, "is_polar": false, "nearest_neighbours_Å": {"Zn–Zn": 2.55, "Cu–Zn": 2.58, "Ag–Zn": 2.72}, "neighbours": {"Cu": "9 Zn at 2.58 to 2.66 Å and 3 Cu (2 at 2.67 and 1 at 2.68 Å) [cuboctahedron]", "Ag": "12 Zn at 2.72 Å [cuboctahedron]", "Zn1": "7 Zn at 2.55 to 2.76 Å, 4 Cu at 2.58 to 2.66 Å and 1 Ag at 2.72 Å [cuboctahedron]", "Zn2": "6 Zn at 2.55 to 2.76 Å, 5 Cu at 2.59 to 2.63 Å and 1 Ag at 2.72 Å [cuboctahedron]"}, "shortest_distances_of_other_pairs_Å": {"Cu–Ag": 3.69}, "lowest_mixture_of_other_formulas": [{"formula": "Cu5Zn8", "space_group": "I-43m", "share_of_atoms": 0.453, "formation_energy_eV_per_atom": -0.126, "structure_is_from": "the Materials Project"}, {"formula": "Cu17Zn35", "space_group": "P1", "share_of_atoms": 0.433, "formation_energy_eV_per_atom": -0.115, "structure_is_from": "the Materials Project"}, {"formula": "Ag6Zn7", "space_group": "R-3m", "share_of_atoms": 0.114, "formation_energy_eV_per_atom": -0.052, "structure_is_from": "Alexandria"}], "energy_above_that_mixture_meV_per_atom": 52}, "notes_on_the_results": {"notes": ["No lower state came from starting with parallel spins."]}, "run_times": {"relaxation_and_ground_state": ["The learned potential PET-MAD, first guess at the structure, which DFT may not use (19 atoms): 14 s on 4 vCPUs (Intel Xeon).", "r²SCAN single point, 2 runs (19 atoms): 24 s (135 k-points, light settings) and 33 s (54 k-points, spin-polarised) on 4 vCPUs (Intel Xeon).", "r²SCAN single point, 3 runs (19 atoms): from 15 s (392 k-points) to 18 s (135 k-points, spin-polarised, light settings) on 16 vCPUs (Intel Xeon), summing to 49 s.", "r²SCAN relaxation (19 atoms, 175 k-points, 5 steps): 16 s on 16 vCPUs (Intel Xeon).", "r²SCAN single point with band energies (19 atoms, 6×6×6 k-mesh, bands at 154 k-points): 34 s on 16 vCPUs (Intel Xeon).", "Together these used 31 vCPU-minutes."]}}